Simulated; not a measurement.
{"formula": "Ca2Ge7O16", "space_group": "P-4b2", "property": "relaxed structure and formation energy", "method": {"name": "r²SCAN", "program": "dft", "known_error": "On oxides and halides in our tests, it missed measured formation enthalpies by 0.07 eV per atom and volumes by 1% on average. Its competing phases and elements may have used any of our builds. Put on one zero, their energies agreed within 0.13 meV per atom in nine of ten, but about one magnetic run in fifty ended in another state."}, "notes": ["A learned potential took the relaxation's first steps, and DFT finished it. No distortion of lower symmetry was looked for, except any that an order of spins or orbitals brings, so the crystal may be unstable against one.", "The hull is built from a list of measured and predicted phases of these elements, in the same method. Most of those were relaxed by a learned potential and then loosely by DFT, which in a few left the potential's cell as it was.", "A label such as Ge1 counts that element's sites, in the structure's order.", "The formation energy is relative to fcc Ca, diamond Ge and O₂ molecules.", "Our list of phases has no other structure of this formula, so none was compared.", "The gap in r²SCAN is typically 20 to 30% too narrow, by our tests."], "values": {"formation_energy_eV_per_atom": -2.115, "energy_above_hull_meV_per_atom": 2, "cohesive_energy_eV_per_atom": 5.19, "band_gap_eV": 3.85, "gap_is_direct": false, "least_direct_gap_eV": 3.9, "density_g_per_cm3": 4.66, "volume_Å3_per_atom": 12.03, "magnetic_order": "none", "dimensions_of_bonding": 3, "is_polar": false, "nearest_neighbours_Å": {"Ge–O": 1.75, "Ca–O": 2.29}, "neighbours": {"Ca": "8 O (6 at 2.29 to 2.51 and 2 at 2.93 Å)", "Ge1 and Ge3": "4 O at 1.75 to 1.78 Å [GeO₄ tetrahedron, angles 98 to 120°]", "Ge2": "6 O (2 at 1.87, 2 at 1.89 and 2 at 1.92 Å) [GeO₆ octahedron, angles 84 to 102°]", "O1, O2 and O4": "2 Ge at 1.75 to 1.92 Å (119 to 125° apart) and 1 Ca at 2.29 to 2.51 Å", "O3": "2 Ge at 1.77 and 1.78 Å (129° apart) and 1 Ca at 2.93 Å"}, "shortest_distances_of_other_pairs_Å": {"Ge–Ge": 3.15, "Ca–Ge": 3.24}, "lowest_mixture_of_other_formulas": [{"formula": "CaGe2O5", "space_group": "Pbam", "share_of_atoms": 0.64, "formation_energy_eV_per_atom": -2.285, "structure_is_from": "the Materials Project"}, {"formula": "GeO2", "space_group": "P4_2/mnm", "share_of_atoms": 0.36, "formation_energy_eV_per_atom": -1.818, "structure_is_from": "the Materials Project"}], "energy_above_that_mixture_meV_per_atom": 2}, "measured": ["Measured at 295 K: a = 11.339 Å and c = 4.637 Å (Redhammer et al., Acta Crystallographica C, 2007; COD 2016027). The relaxed volume is 0.9% larger. In the measured cell, the relaxed fractional coordinates put every atom within 0.01 Å of its measured place.", "Measured: optical gap 5.5 eV (powder, diffuse reflectance).", "Measured: volume 11.92 Å³/atom (295 K, diffraction)."], "structure": {"cell": {"a": 11.372, "c": 4.651}, "sites": [["Ca", "4g", 0.1648, 0.6648, 0], ["Ge", "2d", 0, 0.5, 0.5], ["Ge", "4g", 0.3664, 0.8664, 0], ["Ge", "8i", 0.0666, 0.1875, 0.4904], ["O", "8i", 0.001, 0.3833, 0.2519], ["O", "8i", 0.0279, 0.2806, 0.7759], ["O", "8i", 0.0678, 0.8598, 0.3387], ["O", "8i", 0.1698, 0.2343, 0.2311]], "relaxed_in": "r²SCAN", "before_relaxation": {"source": "a measured one from the Crystallography Open Database", "space_group": "P-4b2", "cell": {"a": 11.339, "c": 4.637}, "sites": [["Ca", "4g", 0.1651, 0.6651, 0], ["Ge", "2d", 0, 0.5, 0.5], ["Ge", "4g", 0.3666, 0.8666, 0], ["Ge", "8i", 0.0664, 0.1878, 0.4896], ["O", "8i", 0.0011, 0.384, 0.2524], ["O", "8i", 0.0278, 0.2808, 0.7748], ["O", "8i", 0.068, 0.8594, 0.3397], ["O", "8i", 0.1698, 0.2347, 0.2311]]}}, "notes_on_the_results": {"notes": ["Through its 8 O, Ca shares edges with 3 Ge, and corners with 10 Ge. Through their 4 O, Ge1 and Ge3 each share corners with 4 Ca and 4 Ge (Ge–O–Ge 119 to 129°). Through its 6 O, Ge2 shares edges with 3 Ca, and corners with 6 Ge (Ge–O–Ge 119 to 125°).", "The CaGe₂O₅ in the mixture lies 2 meV per atom below a measured form, which is in space group P-1 (COD 8103645).", "The relaxed crystal is itself among the listed phases, one from the Materials Project, and the Materials Project or the COD lists a sample in its space group.", "No moments survive from a start with parallel spins.", "The band gap is indirect, from a point near k = (0.5, 0.5, 0.28) to Γ. The least direct gap lies at Γ. Here k is in the reciprocal axes of the conventional cell."]}, "run_times": {"relaxation_and_ground_state": ["The learned potential PET-MAD, first guess at the structure, which DFT may not use (50 atoms): 16 s on 4 vCPUs (AMD EPYC).", "r²SCAN single point, 2 runs (50 atoms): 57 s (16 k-points, spin-polarised) and 4.1 min (72 k-points) on 4 vCPUs.", "r²SCAN relaxation (50 atoms, 16 k-points, 4 steps): 57 s on 4 vCPUs (Intel Xeon 6975P-C).", "r²SCAN single point with band energies, 2 runs (50 atoms, 16 k-points): 64 s (bands at 8 k-points) and 1.7 min (bands at 37 k-points) on 4 vCPUs.", "Together these used 36 vCPU-minutes."]}}